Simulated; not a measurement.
{"formula": "VCrPt6", "space_group": "P4/mmm", "property": "magnetic ground state among collinear orders", "method": {"name": "r²SCAN", "program": "dft", "known_error": "On metals of V to Ni other than oxides and halides in our tests, it told rightly whether a magnet has a net moment or is an antiferromagnet in 82 of 96, made strong magnets' net moments 14% too large on average, and gave moments to 13 of 22 that have no magnetic order. Its competing phases and elements may have used any of our builds. Put on one zero, their energies agreed within 0.13 meV per atom in nine of ten, but about one magnetic run in fifty ended in another state."}, "notes": ["The moments are spins alone, and a site's is that within a sphere whose radius is about 0.4 of its atom's shortest bond.", "A label such as Pt1 counts that element's sites, in the structure's order.", "The values with spin–orbit coupling rest on a further run, with no atom moved and the spins started along c. All the others leave it out.", "The polarisation is averaged over about 0.1 eV.", "Moments that are too large can reverse the polarisation's sign, as they do in iron.", "In our tests r²SCAN made most magnetic metals' net moments too large, a few by over half. A weak moment can be several times too large, and even a large one may not be real."], "caution": "Some of these results are doubtful; see the notes after them.", "values": {"magnetic_order": "ferromagnetic", "kind_of_order_is_decided_in_this_method": true, "net_moment_μB_per_formula_unit": 4.26, "magnetisation_T": 0.42, "site_moments_μB": {"V": 1.44, "Cr": 3.27, "Pt1": -0.12, "Pt2": -0.13, "Pt3": -0.1}, "spin_polarisation_at_fermi_level_percent": 48, "with_spin_orbit": {"sizes_of_spin_moments_μB": {"V": 1.41, "Cr": 3.26, "Pt": 0.12}, "net_spin_moment_μB_per_formula_unit": 4.16}, "without_it_on_the_same_k_points": {"sizes_of_spin_moments_μB": {"V": 1.41, "Cr": 3.26, "Pt": 0.13}, "net_spin_moment_μB_per_formula_unit": 4.07}, "list_of_orders": [{"order": "parallel spins", "energy_meV_per_magnetic_atom": 0}, {"order": "spins opposed in all of the V–V pairs at 3.89 Å, all of the Cr–Cr pairs at 3.89 Å and all of the Cr–V pairs at 3.91 Å", "energy_meV_per_magnetic_atom": 7.9}, {"order": "spins opposed in none of the V–V pairs at 3.89 Å, none of the Cr–Cr pairs at 3.89 Å and half of the Cr–V pairs at 3.91 Å", "energy_meV_per_magnetic_atom": 31}]}, "structure": {"cell": {"a": 3.891, "c": 7.813}, "sites": [["V", "1a", 0, 0, 0], ["Cr", "1b", 0, 0, 0.5], ["Pt", "1c", 0.5, 0.5, 0], ["Pt", "1d", 0.5, 0.5, 0.5], ["Pt", "4i", 0, 0.5, 0.246]], "relaxed_in": "r²SCAN", "starting_structure": "a calculated one from the Alexandria database"}, "ground_state": {"method": "r²SCAN", "program": "dft", "energy_above_hull_meV_per_atom": 0}, "notes_on_the_results": {"notes": ["By their coarse meshes of k-points, the list's energies can be several meV off.", "This is the lowest state found from ten collinear starts. The list's distances and energies, per V or Cr atom, are from rougher runs with fewer k-points, on the structure relaxed from parallel spins. With the full k-points, and relaxed only where that promised a gain, the best other state lies 10.6 meV per V or Cr atom higher. The list leaves out further states, from +37 up."]}}